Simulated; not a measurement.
{"formula": "Ag3ZrF7", "space_group": "Cm", "property": "piezoelectric response", "method": {"name": "r²SCAN, from the Berry phases and stresses of strained cells, the Born charges and the vibrations at Γ, at 0 K", "program": "dft", "known_error": "In our tests of r²SCAN on three crystals like wurtzite, d₃₃ was 2 to 20% from the measured one, and a soft crystal's coefficients, or those whose electrons' and atoms' parts largely cancel, can be much further off."}, "notes": ["The coefficients are the independent ones of one domain, in Voigt's notation, with x along a and y in the plane of a and b. e is for a held strain, and d for a free crystal. Both change sign in the inverted crystal.", "The remaining notes are on the crystal's structure and ground state.", "r²SCAN puts Cu's and Ag's filled d levels too high, so such a compound's gap is typically 1 to 2 eV too narrow, and can close."], "caution": "Some of these results are doubtful; see the notes after them.", "structure": {"cell": {"a": 7.73, "b": 7.612, "c": 6.272, "beta": 119.99}, "sites": [["Ag", "2a", 0, 0, 0], ["Ag", "4b", 0.0103, 0.214, 0.6062], ["Zr", "2a", 0.5563, 0, 0.1073], ["F", "2a", 0.3392, 0, 0.2043], ["F", "2a", 0.6304, 0, 0.8292], ["F", "2a", 0.8697, 0, 0.2804], ["F", "4b", 0.1453, 0.2884, 0.338], ["F", "4b", 0.3651, 0.1892, 0.8626]], "relaxed_in": "r²SCAN", "starting_structure": "a calculated one from the Alexandria database"}, "values": {"largest_longitudinal_e_C_per_m2": null, "largest_longitudinal_d_pC_per_N": null, "largest_shear_d_pC_per_N": null, "size_of_hydrostatic_d_pC_per_N": null, "largest_longitudinal_g_mV_m_per_N": null, "largest_thickness_coupling_k2_percent": null, "largest_shear_thickness_coupling_k2_percent": null, "largest_clamped_film_e31f_C_per_m2": null, "largest_harvesting_figure_GPa": null, "e_C_per_m2": null, "d_pC_per_N": null}, "ground_state": {"method": "r²SCAN", "program": "dft", "energy_above_hull_meV_per_atom": 15, "magnetic_order": "none"}, "notes_on_the_results": {"notes": ["No reliable coefficients were found. With the atoms free, the lowest eigenvalue of the elastic constants, which counts a shear's constant twice, is −66.2 GPa, and still −11.5 GPa with the vibrations and strains stiffened by their likely error, so in this method the structure is mechanically unstable. The lowest eigenvalue belongs to the strain ε₄, with x along a and y in the plane of a and b. What the strained cells gave in r²SCAN follows. Those numbers are for a cell that is held in this shape, and don't count as results. Elastic constants, with the atoms free and no field: C₁₁ = 80.9, C₁₂ = 42.1, C₁₃ = 44.8, C₂₂ = 45.2, C₂₃ = 33.0, C₃₃ = 82.3, C₄₄ = −33.0, C₅₅ = 18.8, C₆₆ = 18.8, C₁₅ = 15.2, C₂₅ = 7.5, C₃₅ = 14.3 and C₄₆ = 1.9 GPa. Piezoelectric stress coefficients, with x along a and y in the plane of a and b: e₁₁ = −0.20, e₁₂ = −0.29, e₁₃ = −0.13, e₁₅ = −0.07, e₂₄ = 3.45, e₂₆ = −0.30, e₃₁ = 0.43, e₃₂ = 0.11, e₃₃ = −0.01 and e₃₅ = 0.27 C/m².", "The lowest vibration at Γ, at 20 cm⁻¹, is too near zero to tell whether the crystal would distort."]}, "run_times": {"this_property": ["r²SCAN DFPT Γ-point phonons, permittivity and Born charges with their ground state (11 atoms, 100 k-points, further k-points of its own for the field's response): 79 s on 16 vCPUs (Intel Xeon).", "r²SCAN single point with Berry-phase polarisation, 9 runs (11 atoms, 100 k-points): 10 to 29 s each on 4 vCPUs, summing to 2.9 min.", "Together these used 33 vCPU-minutes."]}}